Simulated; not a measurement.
{"formula": "InAlF6", "space_group": "P-31c", "property": "infrared spectrum", "method": {"name": "r²SCAN, from the harmonic vibrations at Γ and the Born charges", "program": "dft", "known_error": "In our tests of r²SCAN on 200 measured infrared and Raman lines of 41 crystals, half of the frequencies were within 1.6% and nine in ten within 7%, soft ones worst, but no intensity was compared with a measurement."}, "notes": ["By symmetry, the optical modes are 3A1g + 7Eg, seen in Raman spectra alone; 4A2u + 8Eu, seen in infrared spectra alone; and 4A1u + 4A2g, seen in neither.", "Only a few kinds of bond are examined in naming a mode's motion, so it may also stretch others.", "The lines are at their harmonic, transverse frequencies. Stability away from Γ wasn't calculated. Intensities are areas, averaged over directions and for a mole of the formula as it's written. A relative one has the largest as 100, and is null where symmetry forbids the line. Brackets give the direction of the field that is absorbed. Only the main shares of the kinetic energy are given.", "The remaining notes are on the crystal's structure and ground state.", "The gap of a halide in r²SCAN is typically 25 to 35% too narrow, by our tests."], "caution": "Some of these results are doubtful; see the notes after them.", "values": {"infrared_active_lines": 12, "strongest_line_cm-1": 589, "its_intensity_km_per_mol": 629, "total_intensity_km_per_mol": 2449, "highest_polar_longitudinal_frequency_cm-1": 723, "lines": [{"frequency_cm-1": 103, "symmetry": "Eg", "relative_intensity": null, "raman_active": true, "kinetic_energy": "F 54%, In 46%"}, {"frequency_cm-1": 130, "symmetry": "A2g", "relative_intensity": null, "raman_active": false, "kinetic_energy": "In 57%, F 43%"}, {"frequency_cm-1": 135, "symmetry": "Eu (⊥ c)", "relative_intensity": 2, "raman_active": false, "kinetic_energy": "F 87%", "motion": "shifts AlF₆ groups"}, {"frequency_cm-1": 165, "symmetry": "Eg", "relative_intensity": null, "raman_active": true, "kinetic_energy": "F 99%", "motion": "turns AlF₆ groups"}, {"frequency_cm-1": 181, "symmetry": "A2u (∥ c)", "relative_intensity": 21, "raman_active": false, "kinetic_energy": "F 66%, In 33%"}, {"frequency_cm-1": 189, "symmetry": "Eu (⊥ c)", "relative_intensity": 38, "raman_active": false, "kinetic_energy": "F 65%, In 32%"}, {"frequency_cm-1": 193, "symmetry": "A1u", "relative_intensity": null, "raman_active": false, "kinetic_energy": "F 83%, Al 17%", "motion": "shifts AlF₆ groups"}, {"frequency_cm-1": 196, "symmetry": "Eg", "relative_intensity": null, "raman_active": true, "kinetic_energy": "F 56%, In 44%"}, {"frequency_cm-1": 218, "symmetry": "Eu (⊥ c)", "relative_intensity": 0, "raman_active": false, "kinetic_energy": "F 90%", "motion": "bends AlF₆ groups"}, {"frequency_cm-1": 246, "symmetry": "A1g", "relative_intensity": null, "raman_active": true, "kinetic_energy": "F 100%", "motion": "turns AlF₆ groups"}, {"frequency_cm-1": 256, "symmetry": "A2g", "relative_intensity": null, "raman_active": false, "kinetic_energy": "F 81%, In 19%"}, {"frequency_cm-1": 259, "symmetry": "Eu (⊥ c)", "relative_intensity": 4, "raman_active": false, "kinetic_energy": "F 83%", "motion": "bends AlF₆ groups"}, {"frequency_cm-1": 282, "symmetry": "A2u (∥ c)", "relative_intensity": 19, "raman_active": false, "kinetic_energy": "F 88%", "motion": "bends AlF₆ groups"}, {"frequency_cm-1": 317, "symmetry": "A1u", "relative_intensity": null, "raman_active": false, "kinetic_energy": "F 100%", "motion": "bends AlF₆ groups"}, {"frequency_cm-1": 321, "symmetry": "Eg", "relative_intensity": null, "raman_active": true, "kinetic_energy": "F 100%", "motion": "bends AlF₆ groups"}, {"frequency_cm-1": 338, "symmetry": "A2g", "relative_intensity": null, "raman_active": false, "kinetic_energy": "F 84%, In 16%", "motion": "bends AlF₆ groups"}, {"frequency_cm-1": 341, "symmetry": "A1g", "relative_intensity": null, "raman_active": true, "kinetic_energy": "F 100%", "motion": "bends AlF₆ groups"}, {"frequency_cm-1": 344, "symmetry": "Eg", "relative_intensity": null, "raman_active": true, "kinetic_energy": "F 97%", "motion": "bends AlF₆ groups"}, {"frequency_cm-1": 423, "symmetry": "Eu (⊥ c)", "relative_intensity": 40, "raman_active": false, "kinetic_energy": "F 62%, Al 38%", "motion": "bends AlF₆ groups"}, {"frequency_cm-1": 434, "symmetry": "A1u", "relative_intensity": null, "raman_active": false, "kinetic_energy": "F 65%, Al 35%", "motion": "bends AlF₆ groups"}, {"frequency_cm-1": 435, "symmetry": "Eg", "relative_intensity": null, "raman_active": true, "kinetic_energy": "F 100%", "motion": "stretches Al–F antisymmetrically"}, {"frequency_cm-1": 437, "symmetry": "A2u (∥ c)", "relative_intensity": 0, "raman_active": false, "kinetic_energy": "F 43%, Al 39%, In 18%", "motion": "bends AlF₆ groups"}, {"frequency_cm-1": 444, "symmetry": "Eu (⊥ c)", "relative_intensity": 0, "raman_active": false, "kinetic_energy": "Al 47%, F 43%", "motion": "bends AlF₆ groups"}, {"frequency_cm-1": 489, "symmetry": "Eg", "relative_intensity": null, "raman_active": true, "kinetic_energy": "F 94%", "motion": "stretches Al–F antisymmetrically"}, {"frequency_cm-1": 559, "symmetry": "Eu (⊥ c)", "relative_intensity": 68, "raman_active": false, "kinetic_energy": "F 58%, Al 42%", "motion": "stretches Al–F antisymmetrically"}, {"frequency_cm-1": 585, "symmetry": "Eu (⊥ c)", "relative_intensity": 98, "raman_active": false, "kinetic_energy": "F 67%, Al 32%", "motion": "stretches Al–F antisymmetrically"}, {"frequency_cm-1": 589, "symmetry": "A2u (∥ c)", "relative_intensity": 100, "raman_active": false, "kinetic_energy": "F 58%, Al 41%", "motion": "stretches Al–F antisymmetrically"}, {"frequency_cm-1": 628, "symmetry": "A1g", "relative_intensity": null, "raman_active": true, "kinetic_energy": "F 100%", "motion": "stretches Al–F symmetrically"}, {"frequency_cm-1": 631, "symmetry": "A2g", "relative_intensity": null, "raman_active": false, "kinetic_energy": "F 92%", "motion": "stretches Al–F symmetrically"}, {"frequency_cm-1": 719, "symmetry": "A1u", "relative_intensity": null, "raman_active": false, "kinetic_energy": "F 52%, Al 48%", "motion": "stretches Al–F antisymmetrically"}]}, "structure": {"cell": {"a": 4.924, "c": 9.149}, "sites": [["In", "2c", "1/3", "2/3", 0.25], ["Al", "2b", 0, 0, 0], ["F", "12i", 0.0169, 0.3074, 0.1147]], "relaxed_in": "r²SCAN", "starting_structure": "a calculated one from the Alexandria database"}, "ground_state": {"method": "r²SCAN", "program": "dft", "energy_above_hull_meV_per_atom": 10, "magnetic_order": "none"}, "notes_on_the_results": {"notes": ["The second strongest line, at 585 cm⁻¹, is 98% as strong as the strongest, so a small error could make them change places.", "The Born charges, as means over directions and each element's atoms, are 3.20 for In, 3.07 for Al and −1.04 for F. A line's dipole needn't follow from the mean Born charges, since their principal values run from −1.62 to −0.74 for F.", "The remaining notes are on the crystal's structure and ground state.", "Another structure of this formula, one from Alexandria in space group R-3, lies 10 meV per atom below the crystal."]}, "run_times": {"this_property": ["r²SCAN DFPT Γ-point phonons, permittivity and Born charges with their ground state (16 atoms, 75 k-points, further k-points of its own for the field's response): 43 s on 16 vCPUs (Intel Xeon)."]}}